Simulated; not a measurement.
{"material": "amorphous SiO₂/largely crystalline HfO₂ with an oxide layer of 75% Ag and 25% Be", "family": "dipole layers between amorphous silica and largely crystalline hafnia", "design": {"dopant": "Be", "codopant": "Ag", "share": 75}, "added_cations_1e14_per_cm2": {"Ag": 5.44, "Be": 1.81}, "method": "Learned potentials made this structure. NEP89 quenched the two films, and PET-MAD relaxed them, and then, with every mass set to 25 u, melted the middle of the stack at 5000 K, held it at 3200 K for 4.5 ps, cooled it to 1400 K in 9 ps and then to 100 K, and relaxed it. r²SCAN at 500 eV (PAW, Γ point, dipole correction) then relaxed it for up to 12 steps, towards 0.12 eV/Å. Atoms tagged 0 stayed where the potentials put them, and those tagged 2 moved as one body. The undoped stacks' and crystalline oxides' values were calculated beforehand in the DFT code, with the same PAW files. A threshold shift is the vacuum step of a blank, which is the same stack with a layer of HfO₂, less this stack's.", "check_against_measurements": "This method missed its check: for six elements, differences between mean shifts were 0.32 V off, where 0.25 was allowed and predicting no change gives 0.44. That supports a large change's direction, and not its size. The other quantities are unchecked. No measured shift was compared for Ag. No measured shift was compared for Be.", "limits": "There is no silicon channel, gate metal or fixed charge, and the layer was put at the interface by hand. The potentials have no explicit long-range electrostatics. PET-MAD's energies favour large dipoles more than r²SCAN's do, so it probably exaggerates differences between layers. The slab's free faces can set its gap. The melt's height is fixed by an assumed volume for each oxide, which the added thickness mostly repeats.", "note": "This is one small glass. Its step scatters from glass to glass by 0.6 to 1.2 V, depending on the layer, so only the mean of many is a prediction. A state's shares are as the DFT code divides it among the atoms, and another division would give other shares.", "zero_of_the_shifts": "The blank only adds HfO₂ to HfO₂, which should shift nothing, yet its vacuum step lies 0.26 ± 0.05 V from that of the stack with no layer, for an unknown cause. So the zero of these shifts is unsure by about that much, and those from the blank were mostly more negative than the measured ones.", "threshold_shift_of_all_cells_V": {"mean": -0.872, "standard_error": 0.078, "cells": 122, "mean_from_the_stack_with_no_layer": -0.612}, "r2SCAN": {"vacuum_step_hafnia_less_silica_eV": -0.326, "slab_gap_eV": 2.659, "highest_filled_state_shares": {"O": 0.43, "Si": 0.01, "Hf": 0.02, "Ag": 0.55, "Be": 0.0}, "lowest_empty_state_shares": {"O": 0.48, "Si": 0.04, "Hf": 0.05, "Ag": 0.43, "Be": 0.0}, "threshold_shift_V": -1.026, "largest_force_left_eV_per_angstrom": 0.856, "dopants": {"Ag": {"effective_coordination_number": 3.04, "oxygen_bond_angstrom": 2.303, "share_of_its_oxygens_on_Si": 0.4, "share_of_its_oxygens_on_Hf": 0.73}, "Be": {"effective_coordination_number": 3.75, "oxygen_bond_angstrom": 1.663, "share_of_its_oxygens_on_Si": 0.0, "share_of_its_oxygens_on_Hf": 1.0}}, "Si_O_Si_bridges": 46, "oxygens_on_one_Si": 4, "O_O_bonds": 0}, "structure_from_the_learned_potentials": {"cell_angstrom": [10.5, 10.5, 28.0], "elements": "O O O O Si O O Si O Si O Si O O O O O Si Si O O Si Si Si O Si O O O Si O O O Si Si O O O Si O Si O O Si O Si O O Si O O O O O Si O O O O O O Si O Si Si O O O Si O O Si O O Hf O O O O O Hf O Hf Hf O O O Hf Hf O Hf Hf O O Hf Hf O O O O O O O O O Hf O O Hf Hf O O O O O O O Hf O O O Hf Hf Hf O Hf Hf O O O Hf O O O Hf O O O Hf O Hf O Hf O Ag Be O Be Ag Ag Ag Ag O O Ag O O", "tags": "1110101011001110101010100111111101010000011100000000000110011100111100011122121222121121222221111111221212212122121121211121112222122112211121221111111111111", "positions_angstrom": [[2.419, 6.038, 11.261], [7.842, 8.398, 9.522], [9.553, 2.292, 12.225], [5.884, 2.443, 5.434], [1.722, 1.648, 11.069], [0.564, 1.267, 5.349], [6.989, 1.763, 11.896], [8.22, 1.629, 8.234], [8.664, 5.984, 9.353], [3.71, 5.448, 10.476], [4.979, 0.571, 7.199], [3.121, 4.092, 7.616], [6.755, 9.518, 11.622], [0.577, 9.553, 9.604], [1.032, 8.148, 11.813], [8.508, 2.124, 5.194], [9.282, 9.41, 11.554], [9.2, 8.319, 5.811], [1.432, 8.374, 8.897], [8.0, 7.351, 5.205], [5.639, 0.727, 9.9], [5.835, 0.018, 8.452], [7.94, 8.571, 11.126], [1.862, 1.843, 8.711], [3.276, 1.653, 5.565], [4.376, 7.834, 8.963], [8.419, 2.07, 9.761], [3.268, 4.854, 9.041], [10.238, 5.741, 11.49], [0.982, 6.683, 11.053], [8.038, 4.256, 11.287], [0.815, 6.988, 9.472], [7.012, 6.582, 7.482], [8.666, 5.708, 10.953], [3.934, 6.487, 6.103], [2.974, 8.536, 9.452], [9.583, 1.3, 7.43], [5.411, 6.386, 5.409], [4.66, 1.943, 6.383], [0.157, 7.94, 5.162], [6.974, 6.236, 5.881], [1.184, 0.281, 11.817], [2.933, 1.47, 9.918], [8.282, 2.595, 11.295], [1.915, 0.639, 7.619], [9.534, 1.0, 5.827], [1.792, 3.168, 7.748], [2.84, 7.321, 5.244], [8.152, 7.243, 8.442], [7.395, 0.229, 8.046], [2.162, 9.77, 5.358], [4.149, 7.168, 7.545], [7.429, 4.682, 5.562], [3.195, 5.057, 6.328], [1.643, 8.293, 5.741], [4.764, 0.362, 12.472], [4.713, 6.712, 10.112], [9.048, 9.944, 5.56], [7.467, 2.858, 7.476], [7.971, 7.019, 11.684], [4.248, 4.352, 11.524], [6.012, 0.501, 11.485], [4.41, 3.12, 7.473], [1.981, 0.748, 5.974], [3.419, 3.651, 12.801], [0.678, 2.054, 9.853], [5.463, 8.968, 8.714], [2.188, 2.723, 12.152], [7.337, 3.072, 5.868], [9.196, 7.953, 7.414], [1.437, 8.235, 7.338], [0.343, 9.525, 11.219], [4.365, 2.822, 13.742], [0.443, 8.584, 18.987], [2.208, 0.545, 22.41], [0.455, 6.944, 22.835], [3.868, 3.446, 19.189], [2.211, 9.792, 20.826], [1.986, 1.416, 17.516], [5.708, 9.799, 20.823], [9.207, 0.546, 22.408], [5.708, 7.272, 21.024], [9.165, 10.233, 18.643], [5.708, 0.549, 22.407], [9.466, 6.681, 17.378], [0.251, 5.426, 14.935], [5.708, 2.022, 21.017], [7.787, 2.528, 17.482], [7.459, 8.386, 21.306], [7.458, 4.504, 22.78], [5.708, 5.798, 22.411], [0.459, 3.132, 21.308], [3.959, 4.503, 22.783], [0.41, 0.62, 19.224], [9.006, 5.24, 15.789], [2.131, 10.158, 18.718], [5.64, 8.469, 17.145], [7.161, 6.061, 18.462], [2.644, 3.954, 16.844], [3.693, 6.688, 15.502], [0.458, 4.502, 22.78], [9.208, 7.267, 21.014], [2.497, 9.158, 17.043], [7.461, 6.946, 22.833], [8.769, 9.318, 16.921], [7.459, 3.136, 21.306], [2.208, 7.264, 21.02], [0.432, 5.937, 19.275], [3.957, 8.384, 21.31], [9.043, 5.288, 18.945], [7.458, 9.754, 22.781], [0.456, 9.751, 22.777], [7.286, 0.815, 18.554], [2.208, 2.015, 21.019], [5.725, 3.38, 17.308], [3.948, 8.678, 19.178], [3.956, 6.944, 22.838], [5.6, 4.74, 18.762], [9.209, 2.018, 21.019], [7.982, 3.42, 15.489], [4.027, 5.944, 18.515], [2.085, 4.8, 18.734], [3.957, 3.135, 21.308], [3.68, 7.66, 17.336], [7.619, 6.608, 15.495], [5.602, 10.053, 18.567], [2.208, 5.795, 22.412], [5.707, 4.55, 20.825], [3.957, 1.695, 22.834], [3.959, 9.753, 22.784], [3.857, 2.135, 17.542], [7.457, 1.696, 22.832], [9.206, 9.795, 20.823], [3.981, 0.745, 19.036], [7.605, 7.8, 17.238], [9.209, 4.544, 20.822], [0.458, 1.693, 22.838], [0.72, 3.289, 19.09], [2.214, 5.369, 15.531], [7.48, 8.747, 19.138], [9.208, 5.798, 22.406], [9.25, 4.105, 17.42], [0.459, 8.381, 21.306], [2.21, 4.544, 20.827], [4.928, 0.515, 14.673], [0.547, 1.887, 18.244], [1.761, 6.482, 17.315], [0.464, 7.161, 18.194], [5.635, 5.988, 14.996], [9.106, 1.804, 14.388], [0.105, 3.926, 13.274], [6.216, 3.241, 14.436], [7.533, 3.576, 19.212], [9.523, 1.521, 17.456], [3.463, 9.312, 11.723], [5.118, 0.719, 16.803], [2.588, 4.724, 13.669]]}, "structure_after_r2SCAN": {"cell_angstrom": [10.5, 10.5, 28.0], "elements": "O O O O Si O O Si O Si O Si O O O O O Si Si O O Si Si Si O Si O O O Si O O O Si Si O O O Si O Si O O Si O Si O O Si O O O O O Si O O O O O O Si O Si Si O O O Si O O Si O O Hf O O O O O Hf O Hf Hf O O O Hf Hf O Hf Hf O O Hf Hf O O O O O O O O O Hf O O Hf Hf O O O O O O O Hf O O O Hf Hf Hf O Hf Hf O O O Hf O O O Hf O O O Hf O Hf O Hf O Ag Be O Be Ag Ag Ag Ag O O Ag O O", "tags": "1110101011001110101010100111111101010000011100000000000110011100111100011122121222121121222221111111221212212122121121211121112222122112211121221111111111111", "positions_angstrom": [[2.43, 6.196, 11.11], [7.836, 8.388, 9.532], [9.47, 2.33, 12.232], [5.884, 2.443, 5.434], [1.741, 1.653, 11.074], [0.564, 1.267, 5.349], [6.89, 1.828, 11.853], [8.22, 1.629, 8.234], [8.64, 5.974, 9.33], [3.715, 5.495, 10.453], [4.979, 0.571, 7.199], [3.121, 4.092, 7.616], [6.715, 9.57, 11.589], [0.596, 9.603, 9.601], [0.979, 8.154, 11.815], [8.508, 2.124, 5.194], [9.269, 9.468, 11.527], [9.2, 8.319, 5.811], [1.448, 8.417, 8.898], [8.0, 7.351, 5.205], [5.626, 0.788, 9.841], [5.835, 0.018, 8.452], [7.928, 8.617, 11.13], [1.862, 1.843, 8.711], [3.276, 1.653, 5.565], [4.362, 7.85, 8.968], [8.4, 2.069, 9.763], [3.298, 4.825, 9.049], [10.235, 5.702, 11.399], [0.934, 6.711, 11.001], [7.971, 4.283, 11.244], [0.721, 7.067, 9.442], [7.012, 6.582, 7.482], [8.657, 5.709, 10.923], [3.934, 6.487, 6.103], [2.974, 8.539, 9.46], [9.583, 1.3, 7.43], [5.411, 6.386, 5.409], [4.66, 1.943, 6.383], [0.157, 7.94, 5.162], [6.974, 6.236, 5.881], [1.228, 0.282, 11.826], [2.95, 1.531, 9.917], [8.227, 2.621, 11.29], [1.915, 0.639, 7.619], [9.534, 1.0, 5.827], [1.792, 3.168, 7.748], [2.84, 7.321, 5.244], [8.152, 7.243, 8.442], [7.395, 0.229, 8.046], [2.162, 9.77, 5.358], [4.149, 7.168, 7.545], [7.429, 4.682, 5.562], [3.195, 5.057, 6.328], [1.643, 8.293, 5.741], [4.626, 0.499, 12.29], [4.77, 6.707, 10.084], [9.048, 9.944, 5.56], [7.467, 2.858, 7.476], [8.012, 7.045, 11.704], [4.131, 4.454, 11.639], [5.949, 0.546, 11.412], [4.41, 3.12, 7.473], [1.981, 0.748, 5.974], [3.072, 3.905, 12.846], [0.678, 2.026, 9.856], [5.465, 8.974, 8.721], [2.118, 2.746, 12.178], [7.337, 3.072, 5.868], [9.196, 7.953, 7.414], [1.437, 8.235, 7.338], [0.345, 9.56, 11.212], [3.924, 3.374, 14.099], [0.283, 9.862, 17.971], [2.058, 1.805, 21.413], [0.306, 8.204, 21.838], [3.787, 4.679, 18.153], [2.061, 11.052, 19.829], [1.866, 2.736, 16.494], [5.559, 11.059, 19.826], [9.057, 1.806, 21.411], [5.558, 8.532, 20.026], [9.071, 11.491, 17.716], [5.558, 1.809, 21.41], [9.27, 7.952, 16.428], [0.002, 6.7, 14.091], [5.558, 3.282, 20.02], [7.468, 3.639, 16.453], [7.309, 9.646, 20.309], [7.309, 5.764, 21.782], [5.558, 7.059, 21.414], [0.31, 4.392, 20.311], [3.809, 5.763, 21.786], [0.302, 1.916, 18.205], [8.68, 6.373, 14.711], [2.033, 11.458, 17.69], [5.488, 9.842, 16.144], [7.006, 7.375, 17.593], [2.464, 5.276, 15.995], [3.468, 7.876, 14.444], [0.308, 5.762, 21.783], [9.059, 8.527, 20.017], [2.421, 10.473, 15.985], [7.311, 8.206, 21.836], [8.576, 10.625, 15.911], [7.309, 4.396, 20.309], [2.058, 8.525, 20.023], [0.251, 7.208, 18.292], [3.807, 9.644, 20.313], [8.873, 6.494, 17.919], [7.309, 11.014, 21.784], [0.307, 11.011, 21.78], [7.316, 2.068, 17.9], [2.058, 3.275, 20.022], [5.562, 4.966, 16.129], [3.784, 9.949, 18.173], [3.806, 8.204, 21.841], [5.454, 6.06, 17.792], [9.059, 3.278, 20.022], [7.878, 4.548, 14.322], [3.87, 7.257, 17.546], [1.921, 6.119, 17.798], [3.808, 4.395, 20.311], [3.555, 8.947, 16.345], [7.242, 7.767, 14.661], [5.583, 11.388, 17.674], [2.058, 7.055, 21.415], [5.558, 5.81, 19.828], [3.808, 2.955, 21.837], [3.81, 11.013, 21.786], [3.747, 3.487, 16.404], [7.307, 2.956, 21.835], [9.056, 11.055, 19.826], [3.867, 1.989, 17.846], [7.463, 9.018, 16.274], [9.059, 5.804, 19.825], [0.308, 2.953, 21.841], [0.53, 4.588, 18.078], [1.904, 6.597, 14.653], [7.35, 9.998, 18.148], [9.058, 7.058, 21.409], [8.875, 5.326, 16.371], [0.309, 9.641, 20.308], [2.06, 5.804, 19.83], [5.074, 0.973, 14.357], [0.427, 3.194, 17.243], [1.603, 7.8, 16.359], [0.265, 8.422, 17.216], [5.359, 6.527, 14.444], [9.134, 1.642, 14.277], [-0.077, 4.04, 13.431], [6.06, 3.84, 13.56], [7.275, 4.782, 18.188], [9.317, 2.772, 16.45], [3.397, 9.106, 12.68], [5.669, 2.362, 16.1], [2.091, 5.083, 13.336]]}, "run_times": ["melt and quench of 2 cells with the learned potential PET-MAD, 64 runs (157 atoms): 2,013 to 5,368 s each on 4 vCPUs (AMD EPYC, Intel Xeon).", "r²SCAN relaxation, 124 runs (157 atoms): 107 to 749 s each on 16 vCPUs (AMD EPYC, Intel Xeon).", "HSE06 single point, 4 runs (157 atoms): 592 to 692 s each on 16 vCPUs (AMD EPYC)."]}